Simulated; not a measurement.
{"formula": "Nb5Si3", "space_group": "I4/mcm", "property": "relaxed structure and ground state", "method": {"name": "BLYP", "program": "dft", "in_general": "The crystal is relaxed with density functional theory in a plane-wave PAW code, using BLYP, a GGA functional, with spin. DFT starts from a learned potential's guess (PET-MAD or PET-OMat) where that lies near the starting structure, and from the starting structure too where the guess goes far. A few collinear magnetic orders are tried wherever a moment survives, and the relaxation keeps the starting symmetry unless such an order lowers it. All this is at 0 K, for perfectly ordered crystals, without zero-point energy, spin–orbit coupling, a Hubbard U or long-range dispersion forces."}, "values": {"volume_Å3_per_atom": 16.86, "density_g_per_cm3": 6.76, "formation_energy_eV_per_atom": -0.478, "band_gap_eV": 0.0, "magnetic_order": "none"}, "structure": {"cell": {"a": 6.683, "c": 12.077}, "sites": [["Nb", "4c", 0, 0, 0], ["Nb", "16l", 0.1661, 0.6661, 0.1494], ["Si", "4a", 0, 0, 0.25], ["Si", "8h", 0.3705, 0.8705, 0]], "relaxed_in": "BLYP", "starting_structure": "a measured one from the Crystallography Open Database", "before_relaxation": {"space_group": "I4/mcm", "cell": {"a": 6.57, "c": 11.884}, "sites": [["Nb", "4c", 0, 0, 0], ["Nb", "16l", 0.166, 0.666, 0.15], ["Si", "4a", 0, 0, 0.25], ["Si", "8h", 0.375, 0.875, 0]]}}, "measured": ["Measured at an unlisted temperature: a = 6.570 Å and c = 11.884 Å (Monatshefte für Chemie 86, 859, 1955; COD 1528784). The relaxed volume is 5.2% larger. In the measured cell, the relaxed fractional coordinates put every atom within 0.05 Å of its measured place. One Si atom's nearest Si in the measured crystal lies at 2.32 Å, and in the relaxed one those two lie 2.45 Å apart. Either the calculation or the measurement may be at fault, since published coordinates are often much less sure than the cell."], "notes_on_the_results": {"notes": ["Relaxed Nb₅Si₃: space group I4/mcm, 16 atoms in the primitive cell, 16.86 Å³ per atom, 6.76 g/cm³", "Neighbours: Nb1 has 6 Si (4 at 2.62 and 2 at 3.02 Å) and 8 Nb at 3.08 Å. Nb2 has 5 Si (1 at 2.64, 2 at 2.69 and 2 at 2.77 Å) and 11 Nb at 2.90 to 3.61 Å. Si1 has 10 Nb (8 at 2.77 and 2 at 3.02 Å). Si2 has 1 Si at 2.45 Å and 8 Nb (2 at 2.62, 2 at 2.64 and 4 at 2.69 Å).", "Formation energy: −0.478 eV per atom, from bcc Nb (space group Im-3m) and Si (space group Fd-3m).", "Magnetism: no moments. No lower state came from starting with parallel spins.", "Band gap (BLYP): none, so it is a metal. The density of states at the Fermi level, averaged over about 0.1 eV, is 0.43 per eV per atom."]}, "run_times": {"this_calculation": ["BLYP single point, 5 runs (16 atoms): from 16 s (32 k-points, spin-polarised) to 54 s (392 k-points) on 4 vCPUs (Intel Xeon), summing to 2.5 min.", "BLYP relaxation (16 atoms, 144 k-points, 6 steps): 50 s on 4 vCPUs (Intel Xeon).", "BLYP single point with band energies (16 atoms, 200 k-points, bands at 90 k-points): 5 s on 16 vCPUs (AMD EPYC).", "Together these used 15 vCPU-minutes."]}}